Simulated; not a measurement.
{"formula": "Fr3Sb", "space_group": "Fm-3m", "property": "refractive index and optical absorption", "method": {"name": "r²SCAN+rVV10 by independent particles, moved to HSE06's gap, without excitons, local fields, phonons or spin–orbit coupling", "program": "dft", "known_error": "In our tests on 54 crystals with direct gaps over 1.2 eV, it missed the refractive index measured below the gap by 3% on average, while Abbe numbers were about a quarter too high, and absorption near the edge was often only half the measured."}, "notes": ["The remaining notes are on the crystal's structure and ground state.", "Nearly all the compounds of Fr from which the hull is built are copies of like elements' compounds, so a missing competing phase is likelier than usual.", "Without spin–orbit coupling, a narrow gap in r²SCAN+rVV10 of a compound of Sb, Te, Hg or Tl can be too wide as well as too narrow."], "caution": "Some of these results are doubtful; see the notes after them.", "values": {"refractive_index_at_long_wavelengths": 2.89, "electronic_permittivity": 8.36, "refractive_index_at_589_nm": 3.52, "abbe_number": null, "onset_of_direct_absorption_at_1_per_μm_eV": 1.15, "onset_above_band_gap_eV": 0.5, "onset_of_direct_absorption_at_10_per_μm_eV": 1.65, "direct_absorption_at_589_nm_per_μm": 25, "efficiency_of_an_ideal_solar_cell_0.5_μm_thick_by_direct_absorption_percent": 14.1}, "structure": {"cell": {"a": 9.302}, "sites": [["Fr", "4a", 0, 0, 0], ["Fr", "8c", 0.25, 0.25, 0.25], ["Sb", "4b", 0.5, 0.5, 0.5]], "relaxed_in": "r²SCAN+rVV10", "starting_structure": "a guess, made by putting other elements into another crystal's structure, with its cell estimated from like compounds, by learned potentials and a fit to DFT's volumes"}, "ground_state": {"method": "r²SCAN+rVV10", "program": "dft", "energy_above_hull_meV_per_atom": 0, "magnetic_order": "none"}, "notes_on_the_results": {"notes": ["Every transition is moved up by 0.07 eV, which makes the least direct gap 1.11 eV, as in HSE06. The band gap in HSE06 is 0.65 eV, and without phonons nothing is absorbed between the two.", "The transition across r²SCAN+rVV10's least direct gap, at Γ, is allowed: its Kane energy 2|p|²/m is 6.92 eV, as a mean over polarisations. That is summed over the 3 transitions within about 0.03 eV of the lowest.", "Up to 8 eV, the mean ε₂, smoothed by 0.1 eV, has peaks of 15 at 2.6 eV, 3.9 at 4.6 eV and 1.3 at 6.9 eV.", "Light of 589 nm lies above the direct gap, so the index there is the real part of a complex one, which we haven't tested and which can change fast with the wavelength. The index doesn't rise from 656 nm to 486, where it is 3.66 and 3.61, so it has no Abbe number.", "Sunlight (AM1.5G) offers 61.1 mA/cm² above the band gap of 0.65 eV, of which a film 500 nm thick on a mirror, with no reflection at its front, absorbs 41.8 by direct transitions. With only the radiative loss of a perfect absorber with that gap, a film's efficiency would be 14.1%. With so indirect a gap a real film also absorbs with a phonon's help, as silicon does, and could be far more efficient.", "Spin–orbit coupling, which is left out, narrows the least direct gap by 0.23 eV, and may move the onsets by as much. A solar cell's efficiency could be far from this one.", "The onsets share the error of HSE06's gap. In our tests on 27 semiconductors to which it gave under 1 eV, HSE06 missed the measured gap by 0.2 eV on average."]}, "run_times": {"this_property": ["HSE06 single point (4 atoms, 4×4×4 k-mesh): 12 s on 16 vCPUs (Intel Xeon).", "r²SCAN+rVV10 single point with independent-particle optics, 2 runs (4 atoms, 6×6×6 k-mesh): 18 s (1 k-point for the optics, 9 empty bands) and 65 s (34 empty bands, k·p interpolation between the k-points) on 4 vCPUs (Intel Xeon).", "Together these used 8.7 vCPU-minutes."]}}